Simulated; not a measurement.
{"material": "amorphous TeO₂", "defect": "F in place of O", "method": "These results are calculated by density functional theory, in the hybrid HSE06 unless a key names another functional. The film is modelled by 6 periodic cells, with no surface, which were chosen from 8 for a low energy and a wide gap. First the learned potential PET-MAD-S 1.6 quenched them from the melt at about 50 K/ps, with springs to keep hot anions from pairing. r²SCAN then aged each by keeping whichever of over 100 local disturbances lowered it, and r²SCAN+rVV10 relaxed it to zero stress. Plain r²SCAN then relaxed its atoms once more. Each site is a random O atom of a cell. The film only relaxes about the defect, and isn't melted or annealed with it, so an impurity that was there during growth may be bonded otherwise. Our plane-wave PAW DFT code relaxed each charge at fixed volume and spin, first in r²SCAN (500 eV) from distorted starts and from the neighbouring charges' structures, and then in HSE06 (450 eV) from the best of those, at Γ. Spin–orbit coupling and zero-point motion are left out. Charged cells have Kumagai and Oba's correction, and vertical levels that of Gake et al., both in our own code, with the film's dielectric constants from perturbation theory in r²SCAN, at Γ in one to three of its cells.", "known_error": "In our tests, mostly on vacancies, H and main-group guests in oxides and nitrides, a site's thermodynamic level in HSE06 moved by 0.05 eV in VASP at the same structures (root mean square), by 0.2 in a cell four times as large, and by 0.2 with 60% more starts, which moved a mean of six sites by 0.1. Most hardly moved, and a few by 1 eV or more. Those starts moved HSE06's vertical levels by 0.4 eV, and formation energies in both HSE06 and r²SCAN by 0.2, apart from two sites in Si₃N₄. Where we compared them, HSE06's gaps of such cells lay from about 1.5 eV under measured ones (SiO₂ and AlN) to about 1 over (Nb₂O₅), so whether a level near an edge is in a real film's gap isn't settled.", "check_against_measurements": "In HSE06, eleven vertical levels in amorphous oxides were 0.9 eV from measured absorption, photoemission and detrapping energies (root mean square), which misses our bar of 0.6, though an absorption also has the attraction that these leave out. The error in a change was 1.2 eV, against 2.1 for predicting none. HSE06's thermodynamic levels in two silicate glasses failed against redox potentials in melts: under 80% of pairs were in order, and changes were worse than predicting none. A melt compensates each charge and these cells don't, and the errors follow the defect's charge, by about 1 eV for each unit.", "definitions": "A level is the Fermi level at which two relaxed charges are equal in energy, whatever barrier lies between them. A vertical level keeps the atoms of its first charge, and has no attraction between electron and hole. Each method's edges are its own highest filled and lowest empty levels of the same cell with nothing added. They can be tail states, and they and the film's own traps can lie on the miscoordinated atoms that a fast quench leaves. U is the level at which a charge gains an electron less that at which it loses one. It is given only at sites where every carrier is on or beside the defect, so its mean needn't be the difference of the mean levels. A carrier counts as spread if under about half of it lies in a sphere of 15 atoms' volume. So small a cell can't hold a shallow, hydrogen-like state. A state with no unpaired electron is spin-restricted. Each method has its own state of each charge, which is the lowest that it found, except that one with a spread carrier has to be 0.7 eV lower to count, and one with a carrier trapped elsewhere 0.5 eV. Charges that weren't tried can be lower, as the film itself can trap further carriers. A bond is any contact within 0.45 Å of the covalent radii's sum that no third atom bridges at over 80°. Formation energies have the Fermi level at the method's own valence edge, and exchange atoms with F₂ molecules and O₂ molecules. They leave out what the glass itself gained, where undoing the defect shows a gain. An atom's spin or share is that in its Voronoi cell.", "charges_tried": ["+1", "0", "−1"], "site": "6 of 6", "place_angstrom": [9.49, 1.94, 4.45], "bonds_of_the_O_that_was_there_in_r2scan": "Te at 1.86 Å", "the_host_cells_atoms_by_number_of_bonds_in_r2scan": {"O": {"1": 6, "2": 59, "3": 3}, "Te": {"3": 7, "4": 23, "5": 4}}, "structure_before_relaxing_made_from_the_r2scan_host": {"lattice_angstrom": [[11.893, 0.335, 0.009], [0.335, 11.0, 0.235], [0.012, 0.231, 12.333]], "positions_angstrom": {"O1": [7.55, 8.55, 1.08], "O2": [6.77, 0.76, 7.57], "O3": [0.49, 6.57, 5.17], "O4": [11.77, 10.83, 11.58], "O5": [7.14, 11.31, 1.65], "O6": [11.79, 1.25, 8.59], "O7": [9.92, 4.62, 5.18], "O8": [5.36, 3.52, 10.26], "O9": [9.12, 1.61, 8.93], "O10": [6.45, 7.18, 3.12], "O11": [2.31, 1.28, 10.06], "O12": [8.0, 2.45, 2.32], "O13": [5.99, 5.73, 5.47], "O14": [1.18, 7.8, 7.3], "O15": [2.62, 2.95, 5.1], "O16": [5.87, 5.89, 0.74], "O17": [2.37, 4.57, 7.22], "O18": [4.67, 8.47, 11.64], "O19": [0.33, 5.23, 8.66], "O20": [5.15, 10.5, 9.87], "O21": [4.75, 3.03, 7.01], "O22": [12.02, 5.08, 3.08], "O23": [9.6, 10.71, 3.03], "O24": [7.17, 8.66, 9.95], "O25": [8.67, 8.79, 7.75], "O26": [10.53, 3.58, 7.85], "O27": [7.69, 4.19, 4.2], "O28": [2.49, 6.7, 11.8], "O29": [4.27, 6.38, 3.49], "O30": [3.87, 4.59, 1.78], "O31": [3.88, 9.08, 4.12], "O32": [2.95, 2.08, 1.41], "O33": [7.34, 9.42, 3.81], "O34": [8.97, 10.5, 5.77], "O35": [11.97, 7.04, 1.03], "O36": [1.68, 7.37, 3.15], "O37": [3.4, 7.02, 5.8], "O38": [10.39, 8.61, 10.47], "O39": [5.71, 2.93, 1.18], "O40": [11.02, 10.19, 7.47], "O41": [11.5, 9.58, 4.54], "O42": [5.98, 11.1, 5.32], "O43": [7.02, 6.63, 7.92], "O44": [2.05, 9.34, 12.25], "O45": [8.48, 6.97, 4.86], "O46": [4.93, 9.66, 1.68], "O47": [6.75, 1.27, 10.22], "O48": [10.68, 5.1, 12.23], "O49": [0.17, 1.71, 5.9], "O50": [1.97, 10.31, 7.0], "O51": [6.76, 5.85, 10.38], "O52": [2.38, 4.11, 10.01], "O53": [2.14, 0.41, 4.41], "O54": [8.4, 6.03, 1.86], "O55": [5.5, 9.28, 7.5], "O56": [9.94, 6.26, 7.27], "O57": [1.45, 4.14, 0.64], "O58": [4.45, 5.66, 8.64], "O59": [4.56, 1.49, 11.74], "O60": [11.83, 10.4, 1.81], "O61": [11.96, 3.03, 10.88], "O62": [12.06, 2.37, 2.12], "O63": [8.02, 4.12, -0.04], "O64": [9.77, 2.14, 0.13], "O65": [2.4, 10.34, 2.27], "O66": [8.94, 10.88, 11.44], "O67": [3.01, 8.86, 9.11], "Te68": [5.48, 11.16, 7.09], "Te69": [7.69, 6.2, 12.4], "Te70": [3.32, 7.79, 0.53], "Te71": [5.19, 7.44, 4.88], "Te72": [11.39, 11.17, 3.56], "Te73": [8.03, 11.14, 4.19], "Te74": [7.47, 2.13, 0.58], "Te75": [11.85, 6.94, 3.16], "Te76": [4.01, 3.16, 0.29], "Te77": [0.59, 5.75, 12.0], "Te78": [1.16, 2.48, 9.3], "Te79": [8.04, 5.36, 5.77], "Te80": [1.28, 10.76, 0.58], "Te81": [9.39, 3.54, 3.5], "Te82": [11.35, 5.13, 6.92], "Te83": [6.1, 4.81, 8.95], "Te84": [4.83, 1.62, 9.88], "Te85": [1.46, 3.27, 2.43], "Te86": [3.81, 4.18, 5.95], "Te87": [10.31, 9.65, 11.97], "Te88": [1.27, 9.33, 8.45], "Te89": [10.04, 9.01, 6.4], "Te90": [10.11, 3.62, 11.16], "Te91": [8.23, 7.83, 2.92], "Te92": [1.81, 8.01, 5.26], "Te93": [4.98, 8.68, 9.41], "Te94": [2.32, 5.6, 8.85], "Te95": [10.45, 1.68, 7.33], "Te96": [3.95, 10.72, 3.24], "Te97": [8.3, 7.42, 9.07], "Te98": [8.28, 11.15, 9.47], "Te99": [6.38, 9.96, 0.51], "Te100": [1.98, 1.24, 6.09], "Te101": [5.51, 5.2, 2.56], "F102": [9.49, 1.94, 4.45]}}, "gap_in_hse06_ev": 3.91, "gap_in_r2scan_ev": 3.09, "levels": [{"charges": "+1/0", "above_valence_edge_in_hse06_ev": 2.86, "below_conduction_edge_in_hse06_ev": 1.05, "above_valence_edge_in_r2scan_ev": 2.37, "notes_on_hse06": ["Here the spin changes on the atoms beside the F, and hardly on the F itself."]}, {"charges": "0/−1", "above_valence_edge_in_hse06_ev": 1.99, "below_conduction_edge_in_hse06_ev": 1.92, "above_valence_edge_in_r2scan_ev": 1.49, "notes_on_hse06": ["Here a carrier lies mainly on the film's atoms beyond the defect's first neighbours at charge −1, in a trap that the film has anyway or that the defect made."]}, {"charges": "+1/−1", "above_valence_edge_in_hse06_ev": 2.43, "below_conduction_edge_in_hse06_ev": 1.48, "above_valence_edge_in_r2scan_ev": 1.93, "notes_on_hse06": ["Here a carrier lies mainly on the film's atoms beyond the defect's first neighbours at charge −1, in a trap that the film has anyway or that the defect made."]}], "vertical_levels": [{"from_charge": "0", "to_charge": "+1", "above_valence_edge_in_hse06_ev": 0.5, "below_conduction_edge_in_hse06_ev": 3.41}, {"from_charge": "0", "to_charge": "−1", "above_valence_edge_in_hse06_ev": 3.39, "below_conduction_edge_in_hse06_ev": 0.52}], "states_in_hse06": [{"charge": "+1", "unpaired_electrons": 0, "lowest_of_the_charges_tried_at_fermi_levels": "below 2.43 eV", "formation_energy_in_hse06_ev": -3.09, "formation_energy_in_r2scan_ev": -2.61, "correction_included_in_hse06_ev": 0.05, "bonds_of_the_added_F": "Te at 1.93 Å", "unpaired_electrons_tried_in_either_method": [0], "starts": {"HSE06": 1, "r²SCAN": 9}, "largest_force_ev_per_angstrom": 0.037, "relaxed_positions_of_atoms_that_moved_over_0.15_angstrom": {"O7": [9.88, 4.87, 4.95], "O27": [7.66, 4.34, 4.11], "O45": [8.35, 7.11, 4.95], "Te81": [9.33, 3.89, 3.34], "F102": [9.53, 2.31, 4.42]}}, {"charge": "0", "unpaired_electrons": 1, "carriers": "on or beside the defect", "formation_energy_in_hse06_ev": -0.23, "formation_energy_in_r2scan_ev": -0.23, "bonds_of_the_added_F": "Te at 2.25 Å", "atoms_with_most_spin": [{"atom": "Te81", "spin": 0.64, "from_the_added_atom_angstrom": 2.9, "bonds": "O at 1.94, O at 2.01, O at 2.17 Å"}], "other_minima": [{"uncorrected_energy_over_this_in_hse06_ev": 0.13, "unpaired_electrons": 1, "carriers": "some trapped elsewhere in the film"}], "unpaired_electrons_tried_in_either_method": [1], "starts": {"HSE06": 2, "r²SCAN": 12}, "largest_force_ev_per_angstrom": 0.026, "relaxed_positions_of_atoms_that_moved_over_0.15_angstrom": {"O4": [11.71, 10.68, 11.62], "O20": [5.3, 10.45, 9.82], "O23": [9.48, 10.59, 3.06], "O25": [8.78, 8.72, 7.89], "O33": [7.14, 9.43, 3.67], "O34": [8.65, 10.12, 5.77], "O38": [10.26, 8.47, 10.61], "O40": [10.9, 10.32, 7.46], "O41": [11.42, 9.68, 4.65], "Te72": [11.23, 11.17, 3.57], "Te73": [7.93, 11.04, 4.25], "Te81": [9.47, 3.8, 3.36], "F102": [9.53, 1.28, 4.74]}}, {"charge": "−1", "unpaired_electrons": 0, "carriers": "some trapped elsewhere in the film", "lowest_of_the_charges_tried_at_fermi_levels": "above 2.43 eV", "formation_energy_in_hse06_ev": 1.76, "formation_energy_in_r2scan_ev": 1.26, "correction_included_in_hse06_ev": 0.13, "bonds_of_the_added_F": "Te at 1.93 Å", "trapped_pairs": [{"what": "a pair of electrons", "mainly_on": [{"atom": "Te100", "share": 0.46, "from_the_added_atom_angstrom": 5.0, "bonds": "O at 1.94, O at 2.08, O at 2.14 Å"}]}], "other_minima": [{"uncorrected_energy_over_this_in_hse06_ev": 0.4, "unpaired_electrons": 0}], "unpaired_electrons_tried_in_either_method": [0, 2], "starts": {"HSE06": 3, "r²SCAN": 23}, "largest_force_ev_per_angstrom": 0.025, "relaxed_positions_of_atoms_that_moved_over_0.15_angstrom": {"O4": [11.52, 10.85, 11.54], "O5": [7.25, 11.24, 1.87], "O7": [10.08, 4.65, 5.14], "O8": [5.16, 3.56, 10.25], "O9": [9.16, 1.46, 8.89], "O10": [6.55, 7.03, 3.15], "O13": [5.96, 5.92, 5.61], "O14": [1.36, 7.79, 7.42], "O15": [2.47, 3.13, 5.24], "O17": [2.28, 4.81, 7.26], "O18": [4.55, 8.59, 11.74], "O20": [5.36, 10.51, 10.01], "O21": [4.61, 3.2, 7.15], "O22": [12.14, 5.1, 3.17], "O24": [7.24, 8.58, 9.83], "O25": [9.07, 8.95, 7.88], "O27": [7.71, 4.44, 4.19], "O31": [3.62, 8.99, 4.04], "O33": [7.5, 9.29, 3.81], "O34": [9.12, 10.51, 5.65], "O38": [10.14, 8.52, 10.66], "O40": [11.3, 10.27, 7.25], "O42": [5.9, 10.92, 5.26], "O43": [7.32, 6.85, 7.64], "O44": [1.72, 9.16, 12.02], "O45": [8.48, 7.07, 5.0], "O46": [5.2, 9.51, 2.11], "O47": [6.72, 1.52, 10.06], "O49": [0.2, 1.48, 5.9], "O50": [2.19, 10.32, 7.14], "O53": [1.47, -0.09, 3.57], "O54": [8.42, 5.91, 1.75], "O58": [4.32, 5.82, 8.76], "O60": [12.01, 10.43, 1.8], "O63": [7.9, 4.06, -0.18], "O65": [2.84, 10.13, 1.47], "O66": [8.74, 10.85, 11.52], "O67": [3.07, 8.97, 9.3], "Te70": [3.14, 7.9, 0.53], "Te72": [11.73, 11.2, 3.56], "Te73": [8.16, 11.05, 3.94], "Te79": [7.89, 5.64, 6.06], "Te80": [1.2, 10.67, 0.31], "Te81": [9.34, 3.88, 3.55], "Te83": [5.86, 4.8, 9.0], "Te86": [3.68, 4.31, 6.04], "Te87": [10.1, 9.68, 12.07], "Te89": [10.2, 9.1, 6.29], "Te94": [2.12, 5.69, 8.95], "Te95": [10.56, 1.57, 7.24], "Te96": [3.63, 10.62, 3.13], "Te97": [8.5, 7.5, 9.01], "Te99": [6.41, 9.92, 0.78], "Te100": [2.09, 1.3, 6.29], "F102": [9.37, 2.21, 4.51]}}]}